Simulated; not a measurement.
{"formula": "YZnGa", "space_group": "P6_3/mmc", "property": "thermal expansion", "method": {"name": "harmonic phonons by finite displacements in r²SCAN", "program": "Our DFT code for the forces and phonopy 4.13 for the interpolation, with our own scripts for the force constants and sums", "known_error": "In our tests of r²SCAN, 11 of 136 crystals with a measured structure had an imaginary mode, and in 7 crystals whose lowest mode was at 20i to 73i cm⁻¹, VASP's lay within 9 cm⁻¹ of it."}, "notes": ["The electrons are smeared by 0.15 eV, which weakens any anomaly that comes from the Fermi surface.", "In a metal an imaginary mode can depend on the functional: in our test on a compound without moments, one of about 70i cm⁻¹ in r²SCAN was a real 75 in PBEsol.", "The k-points can move a metal's low modes far: in our tests a denser mesh raised one by half in one metal, and made a large imaginary one real in another.", "The remaining notes are on the crystal's structure and ground state.", "A real form can lie above another if it is made at high pressure or temperature. DFT can also misrank two forms, as r²SCAN puts rutile above anatase, and hcp Co above bcc."], "caution": "Some of these results are doubtful; see the notes after them.", "values": {"mean_linear_expansion_at_300_K_1e-6_per_K": null}, "structure": {"cell": {"a": 4.344, "c": 7.376}, "sites": [["Y", "2a", 0, 0, 0], ["Zn", "2c", "1/3", "2/3", 0.25], ["Ga", "2d", "1/3", "2/3", 0.75]], "relaxed_in": "r²SCAN", "starting_structure": "a calculated one from the Materials Project"}, "ground_state": {"method": "r²SCAN", "program": "our DFT code", "energy_above_hull_meV_per_atom": 24, "magnetic_order": "none"}, "notes_on_the_results": {"notes": ["No expansion was calculated, since the quasi-harmonic approximation needs every phonon to be real.", "The imaginary modes weren't calculated again with more k-points, although too few can make one where the bands are steep.", "There are imaginary modes at 1 of the 4 wavevectors that were calculated. The lowest calculated mode is 98i cm⁻¹ at Γ. It has 51% of its kinetic energy on Zn and 49% on Ga, and moves the atoms mostly along c. So the crystal, as calculated, would distort at 0 K, unless zero-point motion prevents it. Heat can make such a structure stable, which harmonic phonons can't show.", "The remaining notes are on the crystal's structure and ground state.", "The crystal lies 24 meV per atom above another structure of this formula, one built by analogy with a form of ErZnGa, in space group P6_3mc."]}, "run_times": {"this_property": ["Our DFT code, r²SCAN single point (6 atoms, 1,152 k-points): 17 s on 4 vCPUs (AMD EPYC).", "Our DFT code, r²SCAN single point, 15 runs: from 20 s (6 atoms, 1,152 k-points) to 71 s (12 atoms, 576 k-points) on 16 vCPUs, summing to 10 min.", "phonopy, phonon spectrum and thermal properties from given force constants (6 atoms): 2 s on 4 vCPUs (Intel Xeon).", "phonopy, phonon density of states from given force constants (6 atoms): 2 s on 4 vCPUs (Intel Xeon).", "Together these used 2.7 vCPU-hours."]}}